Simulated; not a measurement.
{"formula": "Pu2I5", "space_group": "C2/c", "property": "relaxed structure and formation energy", "method": {"name": "r²SCAN+U (U = 1 eV on Pu)", "program": "dft", "known_error": "On 18 oxides and halides of Np and Pu in our tests, each left out of the fit of its elements' energies, it missed measured formation enthalpies by 0.04 eV per atom on average, but, partly against estimated enthalpies, it put some halides 0.05 to 0.27 too low."}, "notes": ["A learned potential took the relaxation's first steps, and DFT finished it. No distortion of lower symmetry was looked for, except any that an order of spins or orbitals brings, so the crystal may be unstable against one.", "The values with spin–orbit coupling rest on a further run, with no atom moved and the spins started along c. All the others leave it out.", "The hull is built from a list of measured and predicted phases of these elements, in the same method. Most of those were relaxed by a learned potential and then loosely by DFT, which in a few left the potential's cell as it was.", "The energies of the metals with a U, and of O₂, F₂ and Cl₂, each have a shift that is fitted to measured formation enthalpies.", "The density takes Pu's mass number as 244.", "A label such as I1 counts that element's sites, in the structure's order.", "The formation energy is relative to Pu's fitted energy and solid I₂.", "In our tests, r²SCAN+U put plutonium's dihalides, Pu₂Cl₅ and Pu₂Br₅ 40 to 110 meV per atom below mixtures of the metal and the trihalide. That is doubtful, since a study of the phase diagram of Pu and PuCl₃ found no lower chloride (Los Alamos report LADC-5728).", "The moments on plutonium are the spins alone, without the orbital moment, which opposes the spin and is usually as large or larger. The real moments on plutonium, and their order, may be quite different, and in many such metals they vanish. With five 5f electrons plutonium's real moment is about 1 μB at most, and with six it is zero, so a larger spin here doesn't mean a larger real moment.", "Plutonium has no stable isotope, so this crystal is radioactive.", "The formation energy isn't corrected for spin–orbit coupling.", "r²SCAN+U can choose the wrong magnetic order, or give one to a crystal that really has none."], "caution": "Some of these results are doubtful; see the notes after them.", "values": {"formation_energy_eV_per_atom": -1.479, "energy_above_hull_meV_per_atom": 29, "band_gap_eV": 0.0, "states_at_fermi_level_per_eV_per_atom": 1.15, "unenhanced_sommerfeld_coefficient_mJ_per_K2_per_mol_of_atoms": 2.7, "density_g_per_cm3": 6.85, "volume_Å3_per_atom": 38.86, "magnetic_order": "ferromagnetic", "kind_of_order_is_decided_in_this_method": false, "net_moment_μB_per_formula_unit": 11.0, "band_gap_with_spin_orbit_eV": 0.0, "states_at_fermi_level_with_spin_orbit_per_eV_per_atom": 1.21, "dimensions_of_bonding": 3, "is_polar": false, "nearest_neighbours_Å": {"Pu–I": 3.18}, "neighbours": {"Pu": "8 I at 3.18 to 3.77 Å", "I1": "4 Pu (2 at 3.37 and 2 at 3.43 Å)", "I2": "3 Pu (1 at 3.18, 1 at 3.22 and 1 at 3.77 Å, the nearest two 133° apart)", "I3": "3 Pu (1 at 3.23, 1 at 3.31 and 1 at 3.39 Å)"}, "lowest_mixture_of_other_formulas": [{"formula": "PuI3", "space_group": "R-3", "share_of_atoms": 0.571, "formation_energy_eV_per_atom": -1.49, "structure_is_from": "Alexandria"}, {"formula": "PuI2", "space_group": "P6_3mc", "share_of_atoms": 0.429, "formation_energy_eV_per_atom": -1.474, "structure_is_by_analogy": true}], "energy_above_that_mixture_meV_per_atom": 4}, "structure": {"cell": {"a": 17.668, "b": 7.477, "c": 8.297, "beta": 96.93}, "sites": [["Pu", "8f", 0.1139, 0.2226, 0.0853], ["I", "4e", 0, 0.9311, 0.25], ["I", "8f", 0.0886, 0.3854, 0.4284], ["I", "8f", 0.2176, 0.0879, 0.8142]], "relaxed_in": "r²SCAN+U (U = 1 eV on Pu)", "before_relaxation": {"source": "a calculated one from the Alexandria database", "space_group": "C2/c", "cell": {"a": 17.514, "b": 7.409, "c": 8.241, "beta": 97.14}, "sites": [["Pu", "8f", 0.1135, 0.222, 0.0868], ["I", "4e", 0, 0.9305, 0.25], ["I", "8f", 0.0885, 0.3875, 0.4285], ["I", "8f", 0.2174, 0.0853, 0.8172]]}}, "notes_on_the_results": {"notes": ["The states at the Fermi level are averaged over about 0.1 eV. Its bands overlap so little that this average may be what gives it most of them, so they and the Sommerfeld coefficient are only rough.", "Through its 8 I, Pu shares a face with 1 Pu, edges with 5 Pu, and corners with 5 Pu.", "The crystal lies 29 meV per atom above another structure of this formula, one built by analogy with a form of Pr₂I₅, in space group P2_1/m. That structure has a formation energy of −1.508 eV per atom and 43.0 Å³ per atom, and is listed with 14 atoms in its primitive cell. On its own mesh of k-points, that structure's gap is zero in r²SCAN+U (a full calculation may find another magnetic order, and a gap that differs by about 1 eV).", "The relaxed crystal is itself among the listed phases, one from Alexandria.", "The magnetic order is undecided, since the lowest states are too close to rank with confidence.", "Occupations of the f shells' natural orbitals, out of 1 for each spin, with U = 1 eV on Pu: Pu, majority 1.00 × 3, 0.99 × 2, 0.53, 0.02 and minority 0.02 × 2, 0.01 × 4, 0.00. These 5f orbitals are found without spin–orbit coupling, which would mix them, so the real states are combinations of them.", "The electrons with a U may settle in several states, and this is the lowest that a search found in this cell.", "Any gap is under 0.05 eV, as the valence and conduction bands touch or nearly do.", "The crystal comes out as a metal with its U, which suits insulators: a U favours moments, and an order of charges or orbitals that would open a gap can be missed."]}, "run_times": {"relaxation_and_ground_state": ["The learned potential PET-OMat, first guess at the structure, which DFT may not use (14 atoms): 10 s on 4 vCPUs (AMD EPYC).", "r²SCAN+U single point, 4 runs (14 atoms, spin-polarised): from 69 s (15 k-points, light settings) to 5.0 min (18 k-points) on 4 vCPUs (Intel Xeon), summing to 10 min.", "r²SCAN+U single point, 14 runs (spin-polarised, light settings): from 23 s (14 atoms, 36 k-points) to 4.6 min (56 atoms, 12 k-points) on 16 vCPUs, summing to 22 min.", "r²SCAN+U search for the lowest filling of the orbitals, 2 runs (14 atoms, 6 k-points, spin-polarised, light settings): 88 s to 10 min each on 4 vCPUs (Intel Xeon).", "r²SCAN+U relaxation, 3 runs (spin-polarised): from 8.3 min (14 atoms, 90 k-points, 10 steps) to 50 min (28 atoms, 96 k-points, 2 steps) on 16 vCPUs, summing to 71 min.", "r²SCAN+U single point with band energies, 2 runs (14 atoms, 192 k-points, spin-polarised): 4.9 min (bands at 38 k-points) and 5.6 min (bands at 133 k-points) on 16 vCPUs (Intel Xeon).", "r²SCAN+U single point with density of states (14 atoms, 36 k-points, 288-point k-mesh for the density of states, spin-polarised): 99 s on 16 vCPUs (Intel Xeon).", "r²SCAN+U+SOC single point with density of states (14 atoms, 36 k-points, 288-point k-mesh for the density of states): 24 min on 16 vCPUs (Intel Xeon).", "Together these used 36 vCPU-hours."]}}